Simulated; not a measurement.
{"about": "The threshold displacement energy is the least kinetic energy that one atom of a crystal has to be given for a defect to be left behind. It decides which ions and electrons damage the crystal in plasma etching, ion implantation and electron microscopy, and it depends strongly on the direction of the kick.", "case": "Te, bonded to 3 Sb, in Sb2Te3 (tetradymite structure), kicked in one direction (about 3° off the line of one of its bonds, away from that neighbour, 86° from pointing at a bonded neighbour)", "series": ["Displacing Te, bonded to 3 Sb, in Sb2Te3 (tetradymite structure), as the kick's direction (indexed in hexagonal axes) changes", "Displacing an atom X, bonded to 3 A, in crystals A2X3 of the tetradymite structure, with the kick's direction fixed (about 3° off the line of one of its bonds, away from that neighbour, 86° from pointing at a bonded neighbour), as the crystal changes"], "method": "Born–Oppenheimer molecular dynamics in r²SCAN, in VASP (plane waves to 300 eV, the PAW files Sb, Te, one mean-value k-point, no spin, and Gaussian smearing of 0.1 eV), in a cell of 140 atoms at the lattice constants of r²SCAN+rVV10. One atom of the relaxed crystal is given the kick, and our own velocity Verlet integrator moves the atoms on VASP's forces. Friction on the half of the atoms that lie farthest from the kick stands in for the rest of the crystal. A trajectory ends once every atom is back on a site of its own element, though not necessarily its first one, or once the damage has stopped changing. What is left is then relaxed, and counts as damage if an atom is still out of place and the cell lies over 0.5 eV above the perfect one. The kick is raised in strides of 20%, or more while no atom gets far, and the first stride that leaves damage is halved. Where an atom first went over 1.8 bonds and came back, at under two thirds of the threshold, the kicks 9.5% on either side are tried too. In this direction the damage was watched three times as long as in others, since that of one kick had healed, or seemed to change, after the usual time. This is the bulk crystal, in which the next layer stops an atom that would leave a monolayer.", "limits": "The nuclei are classical and start at rest, with no thermal or zero-point motion, which would blur the threshold. The electrons stay in their lowest state without spin, so excited states and doping play no part. The cell as a whole is neutral, though a vacancy and an interstitial in it can take opposite charges. Damage counts as lasting if it's still there at the end, however small the barrier to its healing, so much of it may not survive at room temperature. A stronger kick doesn't always leave more damage, and a narrow window of damage can be missed between the kicks that were tried, or below them.", "tests_of_the_method": "The cell's size, the friction and the rules for ending a trajectory were tested without DFT, on 180 thresholds in eight classical models of Si, diamond, SiC, GaN, CdTe, quartz and MgO, against longer runs in cells of about 4,000 atoms with no friction, and with the damage relaxed in both. Of the thresholds for any damage, 60% were the same and 86% within 20%, but 8% differed by over a factor of 1.5, and those for a vacancy and an interstitial did about as well. In the same models a search in steps of 9.5% found a lower window of damage in a tenth of the cases, a median 30% lower. The PAW files' errors at short range are from two free atoms' energy in r²SCAN, in VASP at 400 eV, less that with all electrons, in PySCF. Of 24 relaxed vacancy–interstitial pairs that were drawn at random (in Al2O3, AlN, GaAs, Ge, MgO, Si3N4, SiC, SiGe, SiO2), and run for 0.5 ps at about 250 K, 24 lasted. ", "lab_check": "In crystals of this sort these thresholds haven't been checked against measurements. In oxides, the same method's least thresholds for O came out 60% and 72% under two measured ones.", "crystal_in_r²SCAN": {"name": "Sb2Te3 (tetradymite structure)", "axes_in_which_directions_are_indexed_Å": {"a": [4.286, 0.0, 0.0], "b": [-2.143, 3.712, 0.0], "c": [0.0, 0.0, 31.085]}, "volume_per_atom_Å³": 32.96, "masses_Da": {"Sb": 121.76, "Te": 127.6}, "shortest_distance_between_the_supercell's_images_Å": 17.2, "the_struck_atom's_bonds_Å": {"Sb": [2.99, 3.0, 3.01]}, "note": "The cell, and so its axes and volume, are r²SCAN+rVV10's.", "the_struck_atom's_Bader_charge": -0.34, "mean_Bader_charges": {"Sb": 0.59, "Te": -0.39}}, "direction": {"name": "about 3° off the line of one of its bonds, away from that neighbour, 86° from pointing at a bonded neighbour", "unit_vector": [0.718, 0.449, -0.531], "atoms_near_its_line": [{"element": "Sb", "ahead_Å": 0.21, "aside_Å": 2.99}, {"element": "Te", "ahead_Å": 3.08, "aside_Å": 2.98}, {"element": "Te", "ahead_Å": 3.21, "aside_Å": 2.84}, {"element": "Te", "ahead_Å": 3.7, "aside_Å": 1.23}]}, "threshold_displacement_energy_in_r²SCAN": {"for_any_lasting_damage": {"eV": 19.7, "between_eV": [18.8, 20.6]}, "for_a_vacancy_and_an_interstitial": {"eV": 21.6, "between_eV": [20.6, 22.6]}, "about": "Each is the middle of the two kicks that it lies between. The second needs an empty site: one that is left over when as many sites as possible are each given an atom of their own, within 0.8 of their shortest bond, or 0.65 for an atom of another element that has a nearer site. The second is usually sought up to three times the first, or 153 eV. The first also counts switched bonds and swapped atoms, if they cost over 0.5 eV. Either counts damage among any of the crystal's elements, and not only the struck one."}, "kicks_tried_in_r²SCAN": [{"kick_eV": 6.91, "outcome": "no damage: the crystal healed", "farthest_move_of_the_struck_atom_Å": 2.41, "most_kinetic_energy_of_another_atom_eV": 1.8, "fs": 373, "steps": 60, "drift_in_energy_as_percent_of_the_kick": -0.1}, {"kick_eV": 8.29, "outcome": "no damage: the crystal healed", "farthest_move_of_the_struck_atom_Å": 2.65, "most_kinetic_energy_of_another_atom_eV": 2.4, "fs": 418, "steps": 68, "drift_in_energy_as_percent_of_the_kick": -0.2}, {"kick_eV": 9.95, "outcome": "no damage: the crystal healed", "farthest_move_of_the_struck_atom_Å": 3.02, "most_kinetic_energy_of_another_atom_eV": 3.2, "fs": 540, "steps": 88, "drift_in_energy_as_percent_of_the_kick": 0.3}, {"kick_eV": 11.9, "outcome": "no damage: the crystal healed", "farthest_move_of_the_struck_atom_Å": 4.26, "most_kinetic_energy_of_another_atom_eV": 4.1, "fs": 1890, "steps": 269, "drift_in_energy_as_percent_of_the_kick": -0.4}, {"kick_eV": 14.3, "outcome": "no damage: the crystal healed, after 2 Te atoms had changed places", "farthest_move_of_the_struck_atom_Å": 4.9, "most_kinetic_energy_of_another_atom_eV": 5.2, "fs": 1621, "steps": 237, "drift_in_energy_as_percent_of_the_kick": -0.6}, {"kick_eV": 17.2, "outcome": "no damage: the crystal healed, after 2 Te atoms had changed places", "farthest_move_of_the_struck_atom_Å": 5.91, "most_kinetic_energy_of_another_atom_eV": 6.5, "fs": 1082, "steps": 173, "drift_in_energy_as_percent_of_the_kick": -0.1}, {"kick_eV": 18.8, "outcome": "no damage: the crystal healed, after 2 Te atoms had changed places", "farthest_move_of_the_struck_atom_Å": 6.88, "most_kinetic_energy_of_another_atom_eV": 7.1, "fs": 1431, "steps": 221, "drift_in_energy_as_percent_of_the_kick": -0.6}, {"kick_eV": 20.6, "outcome": "damage with no empty site (atoms on another element's site: 1 Sb and 1 Te)", "farthest_move_of_the_struck_atom_Å": 7.17, "most_kinetic_energy_of_another_atom_eV": 7.9, "stored_energy_eV": 1.01, "fs": 3056, "steps": 439, "drift_in_energy_as_percent_of_the_kick": -0.3}, {"kick_eV": 22.6, "outcome": "damage (empty sites: 1 Te; atoms between sites or sharing one: 2 Te)", "farthest_move_of_the_struck_atom_Å": 7.14, "most_kinetic_energy_of_another_atom_eV": 8.7, "stored_energy_eV": 3.28, "fs": 2282, "steps": 336, "drift_in_energy_as_percent_of_the_kick": -1.1}, {"kick_eV": 24.8, "outcome": "damage (empty sites: 1 Sb and 1 Te; atoms between sites or sharing one: 1 Sb and 2 Te)", "farthest_move_of_the_struck_atom_Å": 7.73, "most_kinetic_energy_of_another_atom_eV": 9.6, "stored_energy_eV": 4.49, "fs": 3455, "steps": 495, "drift_in_energy_as_percent_of_the_kick": -0.7}], "course_of_the_weakest_damaging_kick_in_r²SCAN": {"kick_eV": 20.6, "columns": ["fs", "the struck atom's distance from its site, Å", "its kinetic energy, eV", "the cell's potential energy, eV"], "rows": [[7.03, 0.39, 20.37, 0.23], [11.09, 0.62, 20.09, 0.51], [17.24, 0.95, 19.51, 1.08], [23.49, 1.29, 18.71, 1.88], [34.35, 1.85, 15.66, 4.75], [53.68, 2.58, 7.01, 7.01], [80.65, 3.26, 4.88, 7.48], [118.0, 4.15, 3.94, 9.13], [173.93, 5.36, 2.06, 13.83], [262.23, 6.14, 0.14, 13.53], [397.23, 6.6, 0.04, 11.1], [588.85, 6.44, 0.44, 9.89], [881.35, 5.44, 0.27, 8.79], [1323.85, 4.11, 0.11, 6.43], [1983.85, 6.94, 0.14, 3.93], [2973.85, 6.72, 0.04, 1.96]], "highest_potential_energy": {"eV": 15.15, "as_percent_of_the_kick": 74, "fs": 202.2, "the_struck_atom's_distance_from_its_site_Å": 5.76}, "most_kinetic_energy_of_another_atom": {"element": "Te", "eV": 7.9, "fs": 63.8}, "closest_approaches_Å": {"Sb–Sb": 2.72, "Sb–Te": 2.42, "Te–Te": 2.05}, "error_of_the_PAW_files_for_two_free_atoms_that_close_as_percent_of_the_kick": {"Te–Te": 0.1}}, "what_it_leaves_in_r²SCAN": {"kick_eV": 20.6, "the_struck_atom_ends": "on a site of Sb, 6.6 Å from its start", "empty_sites": [], "atoms_out_of_place": 2, "those_atoms": [{"atom": "the struck Te (number 3)", "moved_Å": 6.63, "nearest_site": "Sb", "from_that_site_Å": 0.2, "neighbours_Å": [["Sb", 2.95], ["Te", 3.02], ["Te", 3.03], ["Te", 3.14], ["Te", 3.16], ["Te", 3.42]]}, {"atom": "another Sb (number 55)", "moved_Å": 3.15, "nearest_site": "Te", "from_that_site_Å": 0.2, "neighbours_Å": [["Te", 2.95], ["Sb", 2.96], ["Sb", 2.97]]}], "atoms_that_took_a_like_atom's_site": 1, "stored_energy_eV": 1.01, "stored_as_percent_of_the_kick": 5}, "what_the_weakest_kick_that_empties_a_site_leaves_in_r²SCAN": {"kick_eV": 22.6, "the_struck_atom_ends": "sharing a site of Te with an atom of Te, 6.1 Å from its start", "empty_sites": [{"element": "Te", "from_the_struck_atom's_site_Å": 0.0}], "atoms_out_of_place": 2, "those_atoms": [{"atom": "the struck Te (number 3)", "moved_Å": 6.06, "nearest_site": "Te", "from_that_site_Å": 1.7, "from_the_nearest_empty_site_or_its_periodic_image_Å": 6.06, "shares_that_site_with_number": 98, "neighbours_Å": [["Te", 2.76], ["Sb", 2.82], ["Te", 3.08], ["Te", 3.2]]}, {"atom": "another Te (number 98)", "moved_Å": 1.17, "nearest_site": "Te", "from_that_site_Å": 1.17, "from_the_nearest_empty_site_or_its_periodic_image_Å": 8.57, "shares_that_site_with_number": 3, "neighbours_Å": [["Te", 2.76], ["Sb", 2.92], ["Sb", 3.03], ["Te", 3.37], ["Te", 3.38]]}], "atoms_that_took_a_like_atom's_site": 0, "stored_energy_eV": 3.28, "stored_as_percent_of_the_kick": 15}, "energies_by_method": {"about": "Single points in VASP, without spin, on the r²SCAN structures from the kick of 20.6 eV, each less the perfect cell's energy in the same method. They show how far the methods agree on the energies behind the threshold, and aren't thresholds themselves.", "potential_energy_of_its_highest_frame": {"r²SCAN": {"eV": 15.15}, "PBEsol": {"eV": 13.11, "percent_over_r²SCAN": -13.5}, "RPBE": {"eV": 14.68, "percent_over_r²SCAN": -3.1}, "HSE06": {"eV": 14.02, "percent_over_r²SCAN": -7.5}, "with_other_settings": {"r²SCAN on four k-points": {"eV": 15.08, "percent_over_r²SCAN": -0.4}}, "the_methods_agree_on_its_sign": true}, "energy_stored_in_the_relaxed_damage": {"r²SCAN": {"eV": 1.01}, "PBEsol": {"eV": 0.88, "percent_over_r²SCAN": -12.4}, "RPBE": {"eV": 0.9, "percent_over_r²SCAN": -10.5}, "HSE06": {"eV": 1.02, "percent_over_r²SCAN": 1.6}, "with_other_settings": {"r²SCAN on four k-points": {"eV": 1.02, "percent_over_r²SCAN": 1.1}}, "the_methods_agree_on_its_sign": true}, "spin": "In r²SCAN, a start from parallel moments on the atoms around the damage finds no lower state with spin."}, "projectiles_from_r²SCAN's_threshold_for_any_damage": {"about": "The least energy with which each could hand a free atom of this element 19.7 eV, in one head-on collision. These aren't a real ion's thresholds: it loses energy on its way in and pushes on several atoms at once, but in a compound can hand on more by way of another element's atom.", "ions_eV": {"H": 633.0, "He": 167.0, "B": 68.4, "F": 43.7, "Ar": 27.1, "As": 21.1, "Xe": 19.7}, "electron_keV": 686.0}, "structures": {"about": "Lengths are in Å, positions are Cartesian, and atoms are counted from 0.", "primitive_cell": {"symbols": ["Sb", "Sb", "Te", "Te", "Te"], "cell": [[2.1429, 1.2372, 10.3616], [-2.1429, 1.2372, 10.3616], [0.0, -2.4744, 10.3616]], "positions": [[0.0, 0.0, 12.3389], [0.0, 0.0, 18.7458], [0.0, 0.0, 0.0], [0.0, 0.0, 6.6796], [0.0, 0.0, 24.4051]]}, "struck_atom_of_the_primitive_cell": 3, "supercell_in_primitive_vectors": [[-4, 1, 2], [0, 3, -4], [0, -4, 3]], "struck_atom_of_the_supercell": {"number": 3, "starts_at": [-2.148, -13.604, -14.039]}, "supercell_after_the_kick_of_20.6_eV": {"symbols": ["Sb", "Sb", "Te", "Te", "Te", "Sb", "Sb", "Te", "Te", "Te", "Sb", "Sb", "Te", "Te", "Te", "Sb", "Sb", "Te", "Te", "Te", "Sb", "Sb", "Te", "Te", "Te", "Sb", "Sb", "Te", "Te", "Te", "Sb", "Sb", "Te", "Te", "Te", "Sb", "Sb", "Te", "Te", "Te", "Sb", "Sb", "Te", "Te", "Te", "Sb", "Sb", "Te", "Te", "Te", "Sb", "Sb", "Te", "Te", "Te", "Sb", "Sb", "Te", "Te", "Te", "Sb", "Sb", "Te", "Te", "Te", "Sb", "Sb", "Te", "Te", "Te", "Sb", "Sb", "Te", "Te", "Te", "Sb", "Sb", "Te", "Te", "Te", "Sb", "Sb", "Te", "Te", "Te", "Sb", "Sb", "Te", "Te", "Te", "Sb", "Sb", "Te", "Te", "Te", "Sb", "Sb", "Te", "Te", "Te", "Sb", "Sb", "Te", "Te", "Te", "Sb", "Sb", "Te", "Te", "Te", "Sb", "Sb", "Te", "Te", "Te", "Sb", "Sb", "Te", "Te", "Te", "Sb", "Sb", "Te", "Te", "Te", "Sb", "Sb", "Te", "Te", "Te", "Sb", "Sb", "Te", "Te", "Te", "Sb", "Sb", "Te", "Te", "Te"], "cell": [[-10.7144, -8.6604, -10.3616], [-6.4286, 13.6091, -10.3616], [8.5715, -12.3719, -10.3616]], "positions": [[-2.15, -13.61, -8.39], [-2.14, -13.6, -1.96], [-2.14, -13.6, -20.72], [2.0, -11.21, -18.62], [-4.26, -14.83, 6.65], [-4.29, -9.9, -8.39], [-4.28, -9.9, -1.99], [-4.29, -9.9, -20.74], [-4.28, -9.88, -14.04], [-4.29, -9.9, 3.71], [-6.44, -6.18, -8.38], [-6.43, -6.19, -1.98], [-6.42, -6.19, -20.72], [-6.43, -6.15, -14.03], [-6.43, -6.19, 3.66], [-6.45, -8.67, 1.98], [-6.41, -8.66, 8.39], [-6.42, -8.65, -10.36], [-6.42, -8.67, -3.68], [-6.43, -8.66, 14.03], [-8.59, -2.42, -8.23], [-8.56, -2.46, -1.99], [-8.57, -2.47, -20.73], [-8.57, -2.45, -14.03], [-8.57, -2.48, 3.68], [-8.59, -4.95, 1.97], [-8.56, -4.95, 8.37], [-8.57, -4.96, -10.38], [-8.57, -4.95, -3.68], [-8.56, -4.95, 14.07], [-10.68, 1.19, -8.24], [-10.7, 1.24, -1.99], [-10.71, 1.24, -20.72], [-10.7, 1.24, -14.03], [-10.72, 1.24, 3.68], [-2.15, -6.19, -8.41], [-2.14, -6.19, -1.97], [-2.15, -6.19, -20.72], [-2.13, -6.17, -14.04], [-2.15, -6.19, 3.67], [-2.18, -8.66, 1.98], [-2.12, -8.65, 8.38], [-2.13, -8.66, -10.37], [-2.15, -8.65, -3.68], [-2.15, -8.67, 14.04], [-4.29, -2.47, -8.38], [-4.26, -2.48, -1.98], [-4.28, -2.47, -20.73], [-4.28, -2.48, -14.05], [-4.29, -2.48, 3.69], [-4.29, -4.95, 1.96], [-4.27, -4.94, 8.37], [-4.29, -4.94, -10.35], [-4.28, -4.95, -3.67], [-4.29, -4.96, 14.04], [-8.61, -0.03, -6.49], [-6.4, 1.24, -1.97], [-6.42, 1.23, -20.72], [-6.43, 1.23, -14.04], [-6.43, 1.23, 3.68], [-6.43, -1.24, 1.99], [-6.43, -1.24, 8.39], [-6.44, -1.23, -10.31], [-6.41, -1.23, -3.69], [-6.43, -1.24, 14.07], [-8.57, 2.47, 1.99], [-8.57, 2.46, 8.38], [-8.57, 2.47, -10.32], [-8.56, 2.49, -3.68], [-8.6, 2.47, 14.08], [2.12, -8.68, 1.97], [2.17, -8.66, 8.36], [2.15, -8.66, -10.37], [2.12, -8.66, -3.69], [2.14, -8.66, 14.04], [-0.02, -2.47, -8.38], [0.04, -2.46, -2.0], [0.0, -2.46, -20.72], [0.01, -2.46, -14.06], [0.01, -2.48, 3.69], [-0.01, -4.95, 1.97], [0.02, -4.93, 8.37], [0.01, -4.94, -10.36], [0.0, -4.94, -3.68], [-0.01, -4.95, 14.04], [-2.16, 1.24, -8.42], [-2.11, 1.24, -1.99], [-2.14, 1.24, -20.72], [-2.16, 1.23, -14.04], [-2.14, 1.25, 3.68], [-2.16, -1.24, 1.99], [-2.13, -1.22, 8.36], [-2.15, -1.24, -10.35], [-2.13, -1.23, -3.7], [-2.16, -1.23, 14.03], [-4.29, 2.48, 1.97], [-4.33, 2.45, 8.4], [-4.27, 2.49, -10.41], [-4.27, 2.48, -3.68], [-4.28, 2.47, 14.03], [-6.45, 6.19, 1.98], [-6.43, 6.19, 8.38], [-6.43, 6.18, -10.35], [-6.41, 6.19, -3.7], [-6.43, 6.17, 14.02], [6.42, -8.66, 1.97], [6.44, -8.65, 8.4], [6.43, -8.65, -10.36], [6.44, -8.65, -3.69], [6.42, -8.66, 14.07], [4.29, -4.95, 1.96], [4.31, -4.95, 8.43], [4.29, -4.94, -10.36], [4.28, -4.95, -3.68], [4.28, -4.97, 14.08], [2.13, -1.24, 1.98], [2.2, -1.28, 8.44], [2.14, -1.24, -10.36], [2.15, -1.23, -3.68], [2.13, -1.24, 14.04], [0.0, 2.48, 1.98], [0.0, 2.47, 8.36], [-0.01, 2.48, -10.37], [0.01, 2.49, -3.68], [0.0, 2.47, 14.04], [-0.02, 0.0, 12.35], [0.01, 0.05, 18.8], [0.01, 0.0, 0.0], [0.0, 0.01, 6.68], [0.0, -0.01, 24.41], [-2.15, 6.18, 1.97], [-2.15, 6.16, 8.37], [-2.14, 6.18, -10.37], [-2.13, 6.2, -3.67], [-2.14, 6.18, 14.04], [-4.3, 9.9, 1.98], [-4.28, 9.91, 8.37], [-4.28, 9.9, -10.37], [-4.26, 9.9, -3.67], [-4.28, 9.88, 14.04]]}}, "run_times": ["r²SCAN+rVV10 relaxation of the crystal's own cell in VASP (5 atoms): 5,179 s on 16 vCPUs (AMD EPYC).", "r²SCAN relaxation in VASP (140 atoms): 598 s on 32 vCPUs (AMD EPYC).", "a leg of a r²SCAN trajectory in VASP, 40 runs (140 atoms): 221 to 3,956 s each on 32 vCPUs (AMD EPYC, Intel Xeon).", "r²SCAN relaxation after a trajectory, in VASP, 3 runs (140 atoms): 348 to 500 s each on 32 vCPUs (AMD EPYC, Intel Xeon).", "single points in VASP (r²SCAN, PBEsol, RPBE), 3 runs (140 atoms): 188 to 354 s each on 32 vCPUs (AMD EPYC).", "single point in VASP (r²SCAN), 4 runs (140 atoms): 348 to 703 s each on 32 vCPUs (AMD EPYC, Intel Xeon).", "single points in VASP (r²SCAN, HSE06), 3 runs (140 atoms): 3,916 to 4,995 s each on 32 vCPUs (AMD EPYC).", "r²SCAN single point in VASP, with Bader's charges by critic2 (140 atoms): 302 s on 32 vCPUs (Intel Xeon)."]}